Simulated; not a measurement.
{"material": "amorphous Ta₅₆Ti₃₇Nb₇ oxide", "family": "amorphous high-κ oxides", "design": {"base": "Ta", "second": "Nb", "second_percent": 7, "third": "Ti", "third_percent": 37, "fourth": null, "fourth_percent": 0, "nitrogen": 0}, "nominal_atomic_percent": {"Nb": 2.11, "O": 69.83, "Ta": 16.89, "Ti": 11.16}, "method": "One cell of this glass, which learned potentials quenched from the melt and DFT then relaxed. One cell's values scatter about the glass's. Springs kept the hot anions from pairing. So fast a quench leaves more disorder than a real glass has, and the composition may really crystallise or unmix. VASP then calculated the cells in r²SCAN+rVV10 at one k-point, without spin. A cell counts as relaxed if no force is over 0.15 eV/Å. A learned potential proposes how the ions follow a strain or a field, and directions in which it slides are pinned. That can leave one cell's modulus a fifth too high. The moduli are Voigt's averages, an upper bound. Neighbours are counted within 1.32 times the cation's usual distance to its three nearest anions, and their means are over the cations. The mean bond length averages each kind of bond's median. The formation energy is from the elements' crystals and molecules, whose runs had their own cutoff and k-meshes, with no correction. The electrons' responses are plain r²SCAN's. The spectrum is of independent electrons on a finer mesh, with the empty bands raised by HSE06's shift. Tauc's line is fitted where α is 30,000 to 200,000 per cm, and no gap is given where it ends well below the cells' lowest transitions. The index is at 633 nm, from ε∞ in a finite field, with that spectrum's dispersion.", "check_against_measurements": {"summary": "Against measurements on dense films and bulk glasses of oxides and oxynitrides, this method's mean error, and its root-mean-square error in a change, were: density 1% low and 5% (45 cases); Young's modulus 18% low and 21% (29 cases); index 1% high and 3% (34 cases); dielectric constant κ 3% low and 37% (76 cases); Tauc gap 13% low and 23% (31 cases, and 1 with no value). Over amorphous materials of all sorts, they were 1% high and 2% for 50 bond lengths, and 1% high and 13% for 53 coordination numbers. No formation energy or thermal conductivity was compared.", "properties": {"density": {"bar": "met", "least_change_taken_as_resolved": "12%"}, "Young's modulus": {"bar": "missed, with an error in a change of 21% (23% among films), against a bar of 11% and 64% for predicting no change", "least_change_taken_as_resolved": "26%"}, "refractive index": {"bar": "missed, with an error in a change of 4.1% among films, against a bar of 3.5% and 19% for predicting no change", "least_change_taken_as_resolved": "7%"}, "dielectric constant κ": {"bar": "missed, with an error in a change of 37% (45% among films), against a bar of 15% and 90% for predicting no change", "least_change_taken_as_resolved": "57%"}, "Tauc gap": {"bar": "missed, with an error in a change of 23%, against a bar of 9% and 39% for predicting no change", "least_change_taken_as_resolved": "26%"}, "mean bond length": {"bar": "missed, with an error in a change of 2.7% among films, against a bar of 2% and 22% for predicting no change", "least_change_taken_as_resolved": "4%"}, "mean coordination number": {"bar": "missed, with an error in a change of 13% (15% among films), against a bar of 10% and 69% for predicting no change", "least_change_taken_as_resolved": "17%"}}}, "atoms_in_the_cell": {"Nb": 2, "O": 72, "Ta": 18, "Ti": 11}, "density_g_per_cm3": 6.266, "youngs_modulus_gpa": 89.574, "mean_coordination": 5.548, "mean_bond_length_angstrom": 1.94, "formation_energy_ev_per_atom": -3.082, "static_dielectric_constant": 20.294, "refractive_index": 2.187, "tauc_gap_ev": 4.294, "bulk_modulus_gpa": 70.962, "shear_modulus_gpa": 34.729, "electronic_dielectric_constant": 4.558, "hse06_gap_between_levels_at_gamma_ev": 4.388, "failures": [], "structure_from_the_learned_potential": {"cubic_cell_side_angstrom": 11.179, "positions_angstrom": {"Nb": [[5.805, 3.749, 9.13], [6.489, 2.041, 0.596]], "O": [[7.694, 5.627, 3.649], [5.74, 1.309, 5.055], [4.088, 4.857, 9.159], [3.947, 6.735, 5.649], [7.304, 5.018, 8.798], [5.176, 7.192, 7.968], [6.807, 10.787, 8.064], [7.466, 9.641, 10.548], [2.07, 9.639, 8.673], [1.924, 4.544, 4.324], [4.013, 9.163, 6.72], [0.503, 6.574, 4.896], [8.177, 1.19, 0.765], [2.553, 7.05, 8.114], [9.912, 10.356, 7.745], [0.829, 2.789, 6.199], [7.704, 3.125, 6.025], [6.447, 8.622, 5.657], [11.005, 8.104, 8.485], [3.478, 0.801, 8.491], [1.288, 5.093, 9.685], [4.188, 4.856, 2.578], [8.69, 7.933, 0.959], [2.309, 4.701, 6.833], [0.251, 1.009, 9.808], [0.358, 7.481, 11.029], [5.692, 4.123, 4.435], [0.825, 0.491, 7.439], [5.333, 4.573, 7.124], [2.161, 2.77, 8.694], [10.119, 4.227, 5.029], [2.81, 8.538, 4.068], [7.961, 10.562, 3.868], [9.919, 2.767, 11.017], [1.065, 8.767, 6.047], [7.417, 3.05, 10.198], [8.177, 8.252, 8.277], [10.09, 9.99, 10.522], [4.73, 10.352, 4.167], [3.312, 7.895, 10.458], [5.042, 3.255, 10.782], [0.329, 0.948, 1.223], [6.303, 6.483, 1.393], [9.693, 5.587, 9.86], [6.683, 3.68, 1.686], [1.155, 3.567, 2.031], [7.96, 2.034, 3.66], [2.591, 1.347, 3.343], [8.935, 8.109, 4.205], [5.746, 2.225, 8.044], [2.678, 5.434, 0.55], [3.79, 2.476, 5.906], [5.685, 7.198, 3.83], [9.56, 1.284, 6.275], [11.143, 10.032, 4.335], [2.459, 2.606, 11.146], [10.701, 1.847, 3.761], [5.741, 0.796, 10.501], [4.681, 9.741, 9.479], [2.69, 0.256, 5.875], [5.37, 9.154, 1.025], [8.944, 0.768, 9.391], [11.042, 5.59, 7.354], [7.609, 6.293, 6.402], [9.683, 10.42, 1.657], [10.94, 8.391, 2.489], [5.791, 1.091, 2.119], [2.457, 8.92, 1.309], [1.696, 6.724, 2.509], [6.586, 7.174, 10.074], [9.896, 3.06, 8.338], [2.964, 11.154, 11.046]], "Ta": [[1.027, 8.177, 4.1], [2.314, 1.911, 6.984], [5.858, 3.125, 5.93], [9.299, 2.536, 4.913], [0.575, 9.582, 7.58], [2.343, 4.952, 2.554], [6.979, 6.792, 8.168], [0.637, 4.791, 5.759], [4.619, 8.579, 5.009], [9.982, 0.732, 0.121], [9.605, 9.718, 3.419], [8.259, 10.057, 8.943], [3.71, 5.819, 7.225], [7.399, 7.171, 4.765], [0.026, 6.301, 9.067], [6.104, 5.119, 2.706], [6.804, 8.062, 0.446], [10.299, 1.227, 8.051]], "Ti": [[6.73, 0.699, 3.625], [3.776, 9.544, 0.152], [3.591, 8.599, 8.42], [0.971, 1.875, 2.651], [9.109, 3.774, 9.824], [3.779, 0.773, 4.628], [10.274, 8.704, 0.688], [5.22, 0.275, 8.893], [2.742, 4.191, 10.29], [2.076, 7.326, 0.562], [2.169, 1.236, 10.017]]}}, "structure_relaxed_by_dft": {"cubic_cell_side_angstrom": 11.072, "positions_angstrom": {"Nb": [[5.745, 3.848, 8.956], [6.315, 2.05, 0.626]], "O": [[7.666, 5.528, 3.644], [5.701, 1.186, 5.05], [4.006, 4.836, 8.966], [3.864, 6.583, 5.488], [7.133, 5.145, 8.639], [4.938, 7.036, 7.947], [6.706, 10.791, 7.894], [7.42, 9.694, 10.442], [2.036, 9.491, 8.631], [1.76, 4.137, 4.302], [3.987, 9.064, 6.595], [0.63, 6.429, 4.938], [7.995, 1.265, 0.737], [2.366, 6.93, 7.86], [9.874, 10.376, 7.7], [0.516, 2.666, 6.522], [7.661, 3.097, 5.895], [6.342, 8.003, 6.049], [10.848, 8.034, 8.346], [3.392, 0.857, 8.361], [1.512, 5.354, 9.9], [4.112, 5.322, 2.944], [8.652, 7.953, 0.955], [2.358, 4.297, 6.73], [0.19, 1.143, 9.721], [0.376, 7.496, 10.892], [5.666, 3.95, 4.273], [0.93, 0.515, 7.49], [5.308, 4.581, 6.921], [2.174, 2.828, 8.795], [9.968, 4.164, 4.957], [2.781, 8.415, 3.998], [7.634, 9.998, 3.74], [9.779, 2.851, 10.986], [1.045, 8.728, 5.935], [7.228, 3.168, 10.143], [8.114, 8.336, 8.096], [10.028, 9.985, 10.383], [4.794, 10.176, 4.152], [3.317, 7.684, 10.227], [4.831, 3.359, 10.62], [0.349, 0.991, 1.168], [6.318, 6.42, 1.274], [9.662, 5.594, 9.81], [6.379, 3.674, 1.695], [1.142, 3.61, 1.881], [7.916, 1.612, 3.619], [2.66, 1.367, 3.228], [9.162, 7.941, 4.334], [5.681, 2.273, 7.914], [2.935, 5.247, 0.737], [3.767, 2.428, 5.784], [5.861, 7.317, 3.779], [9.397, 1.173, 6.162], [10.92, 10.108, 4.351], [2.508, 2.447, 0.115], [10.688, 1.9, 3.707], [5.556, 0.872, 10.369], [4.62, 9.643, 9.308], [2.564, 0.345, 5.793], [5.326, 9.082, 0.964], [8.85, 0.903, 9.266], [11.06, 5.406, 7.398], [7.948, 6.131, 6.386], [9.56, 10.455, 1.639], [10.873, 8.424, 2.466], [5.656, 1.006, 2.115], [2.525, 8.541, 1.261], [1.471, 6.565, 2.5], [6.581, 7.281, 9.799], [9.669, 3.144, 8.279], [2.822, 10.892, 10.926]], "Ta": [[0.975, 8.066, 4.09], [2.317, 2.028, 7.005], [5.809, 3.033, 5.823], [9.161, 2.4, 4.792], [0.573, 9.533, 7.503], [2.293, 4.928, 2.664], [6.859, 6.946, 7.829], [0.532, 4.633, 5.738], [4.57, 8.369, 4.912], [9.832, 0.839, 0.111], [9.492, 9.634, 3.357], [8.181, 10.121, 8.82], [3.586, 5.685, 7.109], [7.587, 7.03, 4.791], [0.132, 6.294, 9.039], [5.999, 5.202, 2.705], [6.788, 8.04, 0.346], [10.278, 1.372, 7.875]], "Ti": [[6.512, 0.37, 3.591], [3.716, 9.333, 0.102], [3.562, 8.451, 8.281], [1.028, 1.942, 2.557], [8.959, 3.846, 9.777], [3.72, 0.773, 4.59], [10.234, 8.719, 0.623], [5.136, 0.308, 8.751], [2.91, 4.024, 10.321], [2.119, 7.004, 0.393], [2.089, 1.192, 9.988]]}}, "run_times": ["melt and quench on the learned potential PET-MAD-S 1.6 (with VASP's single points, to correct its pressure), 6 runs (96 to 103 atoms): 3,369 to 5,015 s each on 4 vCPUs (Intel Xeon).", "r²SCAN+rVV10 relaxation in VASP, 6 runs (96 to 103 atoms): 399 to 3,078 s each on 16 vCPUs (AMD EPYC, Intel Xeon).", "r²SCAN response to a field in VASP, 4 runs (96 to 103 atoms): 2,016 to 3,392 s each on 16 vCPUs (AMD EPYC).", "r²SCAN+rVV10 force constants in VASP, 4 runs (96 to 103 atoms): 586 to 1,023 s each on 16 vCPUs (AMD EPYC, Intel Xeon).", "r²SCAN+rVV10 elastic constants in VASP, 6 runs (96 to 103 atoms): 997 to 1,736 s each on 16 vCPUs (AMD EPYC).", "HSE06 levels in VASP, 4 runs (96 to 103 atoms): 179 to 369 s each on 16 vCPUs (AMD EPYC, Intel Xeon).", "r²SCAN optical spectrum in VASP, 4 runs (96 to 103 atoms): 664 to 1,033 s each on 16 vCPUs (AMD EPYC, Intel Xeon).", "r²SCAN response to a field in VASP (again, by damped steps, as the Born charges had missed their sum rule) (103 atoms): 5,090 s on 16 vCPUs (AMD EPYC)."]}